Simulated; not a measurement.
{"formula": "RbAsS3", "space_group": "P2_1", "property": "refractive index and optical absorption", "method": {"name": "r²SCAN+rVV10 by independent particles, moved to HSE06's gap, without excitons, local fields, phonons or spin–orbit coupling", "program": "dft", "known_error": "In our tests on 54 crystals with direct gaps over 1.2 eV, it missed the refractive index measured below the gap by 3% on average, while Abbe numbers were about a quarter too high, and absorption near the edge was often only half the measured."}, "notes": ["The onsets share the error of HSE06's gap. In our tests on 150 semiconductors to which it gave 1 to 4 eV, HSE06 missed the measured gap by 0.3 eV on average, and was up to about 1 eV too narrow in ionic ones.", "Coordinates of k are in the reciprocal axes of the conventional cell.", "The remaining notes are on the crystal's structure and ground state.", "The gap in r²SCAN+rVV10 is typically 20 to 30% too narrow, by our tests."], "caution": "The crystal's structure or ground state is in some doubt; see the notes after the results.", "structure": {"cell": {"a": 4.65, "b": 7.458, "c": 8.001, "beta": 99.18}, "sites": [["Rb", "2a", 0.06, 0, 0.1898], ["As", "2a", 0.2794, 0.0367, 0.7567], ["S", "2a", 0.0965, 0.3916, 0.4225], ["S", "2a", 0.4055, 0.5874, 0.445], ["S", "2a", 0.4841, 0.8241, 0.9103]], "relaxed_in": "r²SCAN+rVV10", "starting_structure": "a guess, made by putting other elements into another crystal's structure, and relaxing or resizing it with learned potentials"}, "values": {"refractive_index_at_long_wavelengths": 2.3, "electronic_permittivity": 5.28, "refractive_index_at_589_nm": 2.48, "refractive_index_at_589_nm_by_polarisation": {"along b": 2.28, "at 9° from c": 2.44, "nearly perpendicular to the bc plane": 2.71}, "birefringence_at_long_wavelengths": 0.298, "birefringence_at_589_nm": 0.425, "abbe_number": null, "onset_of_direct_absorption_at_1_per_μm_eV": 2.76, "onset_above_band_gap_eV": 0.03, "onset_of_direct_absorption_at_10_per_μm_eV": 3.08, "direct_absorption_at_589_nm_per_μm": 0, "efficiency_of_an_ideal_solar_cell_0.5_μm_thick_by_direct_absorption_percent": 7.6}, "ground_state": {"method": "r²SCAN+rVV10", "program": "dft", "energy_above_hull_meV_per_atom": 0, "magnetic_order": "none"}, "notes_on_the_results": {"notes": ["Every transition is moved up by 0.61 eV, which makes the least direct gap 2.74 eV, as in HSE06. That is also its band gap, to within 0.02 eV.", "The transition across r²SCAN+rVV10's least direct gap, at a point near k = (0.35, 0, −0.57), is allowed: its Kane energy 2|p|²/m is 1.02 eV, as a mean over polarisations.", "Some polarisation reaches 1 per μm at 2.74 eV, and at 2.93 eV all of them do, a spread of 0.19 eV. The first polarisation lies at 26° from c and the last at 28° from a, 79° apart.", "Up to 10 eV, the mean ε₂, smoothed by 0.1 eV, has peaks of 5.1 at 3.6 eV, 5.1 at 4.2 eV and 6.5 at 8.4 eV.", "The mean index rises by 0.2033 from 656 to 486 nm, for an Abbe number of 7.3, which doesn't count, since the crystal absorbs at or near those wavelengths.", "Sunlight (AM1.5G) offers 3.7 mA/cm² above the band gap of 2.73 eV, of which a film 500 nm thick on a mirror, with no reflection at its front, absorbs 3.4. With only the radiative loss of a perfect absorber with that gap, a film's efficiency would be 7.6%.", "The remaining notes are on the crystal's structure and ground state.", "Learned potentials relaxed some other structures of this formula and put them higher, and DFT didn't calculate them, so one may still be lower."]}, "run_times": {"this_property": ["HSE06 single point with band energies (10 atoms, 45 k-points, bands at 9 k-points): 19 s on 16 vCPUs (AMD EPYC).", "r²SCAN+rVV10 single point with independent-particle optics (10 atoms, 60 k-points, 30-point k-mesh for the optics, 92 bands, k·p interpolation between the k-points): 51 s on 4 vCPUs (Intel Xeon).", "r²SCAN+rVV10 single point with independent-particle optics (10 atoms, 60 k-points, 1 k-point for the optics, 19 empty bands): 33 s on 4 vCPUs (Intel Xeon).", "Together these used 11 vCPU-minutes."]}}